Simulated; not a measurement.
{"material": "amorphous Ge₀.₇Y₀.₃O₁.₈₅ on GaN", "family": "amorphous insulators on GaN and silicon carbide", "design": {"channel": "GaN", "host": "Ge", "guest": "Y", "share": 0.3, "nitrogen": 0}, "what": "one cell of amorphous Ge₀.₇Y₀.₃O₁.₈₅", "formula": "Y12Ge28O74", "method": "Quenched from the melt with the learned potential PET-MAD, which also gave the vibrations, and relaxed with its cell in r²SCAN (our DFT code). The gap with vibrations is from one snapshot, so its difference from the gap at rest is noisy. A gap is at Γ. It passes over one filled level for every 20 anions, and up to as many empty ones that are spread over fewer than ten atoms. The optical permittivity is from r²SCAN in VASP.", "check_against_measurements": {"summary": "Barriers for holes were compared with 18 photoemission values from three groups, mostly of simple oxides on GaN. A change of insulator within one group's values was 0.63 eV off, against 1.03 eV for predicting no change, but among the metal oxides alone it was hardly better than predicting no change. Barriers for electrons failed the same check (1.6 eV off, no better than no change), and oxynitrides, the interface's own dipole and the other properties are unchecked.", "properties": {"barrier for holes": {"bar": "missed, with an error in a change of 0.63 eV, where 0.5 was allowed and predicting no change gives 1.03", "least_change_taken_as_resolved": "0.65 eV"}}, "failed": {"barrier for electrons": "an error in a change of 1.63 eV, against a bar of 0.50 and 1.60 for predicting no change"}}, "known_limit": "Against 12 measured cases on GaN and SiC, ten of this method's conduction edges were within about 0.8 eV, as often high as low. MgO's was about 3 eV too low, and that of an oxide of Al and Ti 1.5 eV too high. So a change in the barrier for electrons between insulators was no better than predicting none.", "caveats": ["By our own rule, a cell is partly crystallised if its cations' strongest Bragg peak is over half a perfect crystal's. Glassy ones have 0.15 to 0.4 of it, and some lie between.", "The hybrid's gaps of these glasses can miss those of real films by about 2 eV either way. Silica's is 9.9 eV against a measured 8.9 (Afanas'ev and Stesmans, 2000), and MgO's barriers on GaN are 2.3 eV for holes and 0.1 for electrons, against a measured 1.2 and 2.8 (Supardan and colleagues, 2019)."], "quench_ps": 15.0, "partly_crystallised": false, "density_g_cm3": 4.235, "optical_permittivity_zz": 3.02, "gap_ev": {"r2scan": 3.412, "hse06": 4.552, "dielectric_dependent_pbe0": 6.127, "dielectric_dependent_pbe0_with_vibrations": 5.948}, "cations": {"Ge": {"anions_around": 4.071, "median_bond_angstrom": 1.761}, "Y": {"anions_around": 6.917, "median_bond_angstrom": 2.33}}, "largest_force_left_ev_angstrom": 0.019, "structure_from_learned_potential": {"lattice_angstrom": [[11.87, 0.0, 0.0], [0.0, 11.87, 0.0], [0.0, 0.0, 11.87]], "sites_fractional": [["O", 0.0185, 0.0822, 0.4098], ["O", 0.8882, 0.1539, 0.5991], ["O", 0.864, 0.2114, 0.8284], ["O", 0.7591, 0.3492, 0.6572], ["Ge", 0.5119, 0.8631, 0.375], ["Ge", 0.9967, 0.113, 0.2668], ["Ge", 0.5671, 0.142, 0.6167], ["Ge", 0.9177, 0.4334, 0.4341], ["O", 0.4494, 0.1133, 0.1492], ["O", 0.8296, 0.5409, 0.4835], ["O", 0.4043, 0.9445, 0.7117], ["Ge", 0.6034, 0.6321, 0.0256], ["O", 0.7329, 0.616, 0.9621], ["O", 0.8732, 0.8561, 0.3532], ["O", 0.1172, 0.8634, 0.4143], ["Y", 0.2885, 0.1785, 0.2432], ["Ge", 0.7886, 0.2503, 0.5508], ["O", 0.4093, 0.5271, 0.3357], ["O", 0.4391, 0.2188, 0.3609], ["Ge", 0.1564, 0.0273, 0.957], ["O", 0.4149, 0.0798, 0.8901], ["Ge", 0.1383, 0.2756, 0.871], ["O", 0.5942, 0.7504, 0.1163], ["Ge", 0.8061, 0.346, 0.7989], ["O", 0.4199, 0.8575, 0.2555], ["O", 0.4344, 0.3525, 0.1838], ["Ge", 0.3805, 0.3542, 0.0461], ["O", 0.487, 0.3004, 0.957], ["O", 0.9635, 0.4564, 0.2939], ["O", 0.0246, 0.991, 0.1867], ["O", 0.6423, 0.0976, 0.9329], ["O", 0.0315, 0.6821, 0.3034], ["O", 0.9669, 0.7303, 0.5367], ["Ge", 0.7774, 0.1104, 0.1162], ["O", 0.0089, 0.4356, 0.5481], ["O", 0.548, 0.781, 0.7025], ["O", 0.9191, 0.6999, 0.8356], ["O", 0.7038, 0.8392, 0.8795], ["O", 0.0683, 0.2499, 0.7365], ["Ge", 0.3637, 0.25, 0.486], ["Y", 0.573, 0.9584, 0.8302], ["Y", 0.5848, 0.1392, 0.292], ["O", 0.7428, 0.6518, 0.7219], ["Y", 0.692, 0.6013, 0.3856], ["O", 0.0919, 0.569, 0.7313], ["O", 0.2067, 0.4869, 0.213], ["O", 0.273, 0.284, 0.8118], ["O", 0.3528, 0.4745, 0.9613], ["Y", 0.9238, 0.6009, 0.6448], ["O", 0.6194, 0.7675, 0.3439], ["Y", 0.4038, 0.5565, 0.5456], ["Ge", 0.9526, 0.9376, 0.0674], ["Y", 0.0121, 0.5613, 0.9103], ["O", 0.2935, 0.5134, 0.7034], ["O", 0.0899, 0.3919, 0.9448], ["O", 0.4265, 0.8149, 0.4862], ["O", 0.6869, 0.2321, 0.1032], ["Ge", 0.6038, 0.6452, 0.6756], ["Ge", 0.1153, 0.9306, 0.7166], ["O", 0.3549, 0.6932, 0.0969], ["Y", 0.3261, 0.115, 0.7147], ["Ge", 0.9904, 0.7874, 0.4047], ["O", 0.9879, 0.0048, 0.7471], ["Ge", 0.9427, 0.5958, 0.2261], ["O", 0.2568, 0.2837, 0.0724], ["O", 0.8768, 0.8179, 0.0875], ["O", 0.5228, 0.5337, 0.7201], ["Y", 0.435, 0.3857, 0.7725], ["O", 0.2045, 0.0034, 0.8178], ["O", 0.8694, 0.0527, 0.0177], ["O", 0.6936, 0.0119, 0.1861], ["Ge", 0.7775, 0.7197, 0.859], ["Ge", 0.4525, 0.8022, 0.1261], ["O", 0.6263, 0.445, 0.3209], ["O", 0.2571, 0.0308, 0.0647], ["Ge", 0.4231, 0.8272, 0.6327], ["O", 0.9903, 0.5463, 0.0952], ["O", 0.3297, 0.7113, 0.6498], ["O", 0.2455, 0.2268, 0.5771], ["O", 0.8619, 0.1642, 0.23], ["Ge", 0.6249, 0.2363, 0.9631], ["Ge", 0.9545, 0.1481, 0.7296], ["Y", 0.089, 0.3777, 0.1376], ["Ge", 0.2655, 0.4686, 0.3427], ["Ge", 0.3595, 0.6233, 0.9664], ["Ge", 0.4036, 0.0432, 0.0287], ["O", 0.0915, 0.1597, 0.9506], ["O", 0.6568, 0.1973, 0.5068], ["O", 0.5106, 0.2276, 0.7258], ["O", 0.5828, 0.6249, 0.5318], ["Ge", 0.5103, 0.4653, 0.241], ["O", 0.5652, 0.9952, 0.3892], ["O", 0.2314, 0.5258, 0.4737], ["Ge", 0.1419, 0.0038, 0.4464], ["O", 0.5486, 0.5227, 0.1072], ["O", 0.4328, 0.1237, 0.5548], ["O", 0.6332, 0.0299, 0.6766], ["O", 0.2584, 0.3234, 0.3763], ["O", 0.4564, 0.9025, 0.0174], ["Ge", 0.2178, 0.6522, 0.7364], ["O", 0.0943, 0.2154, 0.2246], ["O", 0.4978, 0.6558, 0.9215], ["O", 0.4084, 0.3742, 0.5621], ["O", 0.8913, 0.4634, 0.8103], ["Y", 0.1747, 0.3956, 0.6118], ["O", 0.1733, 1.0, 0.597], ["O", 0.8413, 0.3076, 0.4267], ["Y", 0.7549, 0.8338, 0.2241], ["O", 0.0627, 0.9166, 0.9711], ["O", 0.2522, 0.0616, 0.3742], ["O", 0.8027, 0.6385, 0.2381], ["O", 0.2421, 0.6631, 0.8873], ["O", 0.1307, 0.7878, 0.73], ["O", 0.688, 0.3488, 0.8878]]}, "structure_after_r2scan": {"lattice_angstrom": [[12.2, 0.289, 0.041], [0.289, 11.827, -0.031], [0.041, -0.031, 11.65]], "sites_fractional": [["O", 0.0171, 0.0875, 0.4108], ["O", 0.8809, 0.1448, 0.6037], ["O", 0.8661, 0.214, 0.8349], ["O", 0.7699, 0.3565, 0.6555], ["Ge", 0.5155, 0.8648, 0.3738], ["Ge", 0.9996, 0.1198, 0.2649], ["Ge", 0.5766, 0.1551, 0.6255], ["Ge", 0.9227, 0.4289, 0.4388], ["O", 0.4462, 0.1135, 0.1404], ["O", 0.832, 0.5394, 0.485], ["O", 0.3986, 0.9452, 0.7032], ["Ge", 0.6063, 0.6308, 0.0273], ["O", 0.7342, 0.6127, 0.9643], ["O", 0.8716, 0.8623, 0.3548], ["O", 0.1071, 0.8588, 0.4235], ["Y", 0.2848, 0.1653, 0.245], ["Ge", 0.7894, 0.2497, 0.5505], ["O", 0.4068, 0.528, 0.3345], ["O", 0.4296, 0.2, 0.3627], ["Ge", 0.1569, 0.0219, 0.9637], ["O", 0.4022, 0.0901, 0.8763], ["Ge", 0.136, 0.2713, 0.8668], ["O", 0.596, 0.7555, 0.1125], ["Ge", 0.8049, 0.3493, 0.8025], ["O", 0.4277, 0.8688, 0.2511], ["O", 0.4522, 0.3492, 0.1857], ["Ge", 0.3865, 0.3544, 0.0521], ["O", 0.4877, 0.3029, 0.953], ["O", 0.97, 0.4533, 0.2977], ["O", 0.0279, 0.9935, 0.1873], ["O", 0.6294, 0.0944, 0.9224], ["O", 0.0282, 0.6806, 0.3079], ["O", 0.9581, 0.7311, 0.5422], ["Ge", 0.7846, 0.1159, 0.1196], ["O", 0.0137, 0.4357, 0.5519], ["O", 0.5376, 0.7737, 0.7028], ["O", 0.9071, 0.6964, 0.8289], ["O", 0.694, 0.8348, 0.8775], ["O", 0.0689, 0.231, 0.7353], ["Ge", 0.3618, 0.2526, 0.4859], ["Y", 0.5663, 0.9543, 0.8213], ["Y", 0.576, 0.1366, 0.2784], ["O", 0.7322, 0.6408, 0.7204], ["Y", 0.6931, 0.5965, 0.3875], ["O", 0.0932, 0.5692, 0.7397], ["O", 0.208, 0.4963, 0.2069], ["O", 0.2632, 0.2869, 0.7982], ["O", 0.3537, 0.4784, 0.9697], ["Y", 0.923, 0.5986, 0.6472], ["O", 0.624, 0.7669, 0.3449], ["Y", 0.3998, 0.5602, 0.5429], ["Ge", 0.9559, 0.9353, 0.0712], ["Y", 0.0021, 0.5583, 0.9123], ["O", 0.2915, 0.5183, 0.7013], ["O", 0.0886, 0.3893, 0.9438], ["O", 0.4286, 0.8129, 0.4803], ["O", 0.6822, 0.2264, 0.0973], ["Ge", 0.5959, 0.6354, 0.6765], ["Ge", 0.1099, 0.9267, 0.7211], ["O", 0.3626, 0.7036, 0.0959], ["Y", 0.3019, 0.1062, 0.7023], ["Ge", 0.9839, 0.7882, 0.4096], ["O", 0.9842, 0.9997, 0.7544], ["Ge", 0.9444, 0.5941, 0.2317], ["O", 0.268, 0.2858, 0.0791], ["O", 0.8854, 0.817, 0.0929], ["O", 0.5113, 0.5308, 0.7193], ["Y", 0.4317, 0.3819, 0.7705], ["O", 0.2009, 0.9934, 0.8207], ["O", 0.8708, 0.0499, 0.0169], ["O", 0.7087, 0.0182, 0.1944], ["Ge", 0.7682, 0.7134, 0.8546], ["Ge", 0.4567, 0.8098, 0.1191], ["O", 0.624, 0.442, 0.3304], ["O", 0.2618, 0.0262, 0.0656], ["Ge", 0.4164, 0.8225, 0.6295], ["O", 0.9929, 0.5446, 0.0984], ["O", 0.321, 0.7153, 0.6423], ["O", 0.2399, 0.225, 0.5632], ["O", 0.8709, 0.1785, 0.2224], ["Ge", 0.6245, 0.2351, 0.9512], ["Ge", 0.9513, 0.1442, 0.733], ["Y", 0.0988, 0.379, 0.1385], ["Ge", 0.2663, 0.4746, 0.3374], ["Ge", 0.367, 0.6267, 0.9662], ["Ge", 0.3999, 0.0489, 0.0165], ["O", 0.1014, 0.1611, 0.9599], ["O", 0.6616, 0.2019, 0.5074], ["O", 0.5606, 0.2574, 0.7332], ["O", 0.5773, 0.6161, 0.5297], ["Ge", 0.5138, 0.4658, 0.2451], ["O", 0.5646, 0.9962, 0.3859], ["O", 0.2309, 0.531, 0.4719], ["Ge", 0.1344, 0.9993, 0.4459], ["O", 0.5565, 0.5264, 0.1149], ["O", 0.4383, 0.1486, 0.5807], ["O", 0.6264, 0.0263, 0.6701], ["O", 0.2647, 0.3284, 0.3666], ["O", 0.4581, 0.9072, 0.0051], ["Ge", 0.2156, 0.653, 0.7381], ["O", 0.0988, 0.2147, 0.2252], ["O", 0.5034, 0.6497, 0.9213], ["O", 0.3964, 0.3756, 0.5652], ["O", 0.8898, 0.4613, 0.8143], ["Y", 0.1802, 0.4012, 0.6105], ["O", 0.1641, 0.0001, 0.6005], ["O", 0.8518, 0.3044, 0.4291], ["Y", 0.7576, 0.8339, 0.2264], ["O", 0.0674, 0.9134, 0.9759], ["O", 0.2448, 0.0462, 0.3731], ["O", 0.8063, 0.6376, 0.2418], ["O", 0.2577, 0.6771, 0.8837], ["O", 0.1232, 0.7831, 0.7283], ["O", 0.6942, 0.3531, 0.8991]]}, "run_times": ["r²SCAN and HSE06 on the channel's crystal in our DFT code (4 atoms): 11 s on 16 vCPUs (Intel Xeon).", "melt, quench and vibrations of the glass with PET-MAD, 6 runs (114 atoms): 2,127 to 2,451 s each on 4 vCPUs (AMD EPYC).", "r²SCAN relaxation of the glass in our DFT code, 6 runs (114 atoms): 154 to 641 s each on 16 vCPUs (AMD EPYC).", "levels of the glass in our DFT code, once with HSE06 and twice with dielectric-dependent PBE0, 6 runs (114 atoms): 334 to 1,002 s each on 16 vCPUs (AMD EPYC, Intel Xeon).", "melt and quench of the insulator on the channel with PET-MAD, 10 runs (291 atoms): 1,271 to 1,868 s each on 16 vCPUs (AMD EPYC).", "r²SCAN relaxation of the stack in our DFT code, 10 runs (381 atoms): 328 to 844 s each on 16 vCPUs (AMD EPYC, Intel Xeon)."]}